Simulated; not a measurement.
{"formula": "TlSrTeI", "space_group": "R3m", "property": "Bader charges", "method": {"name": "r²SCAN+rVV10, with Bader's analysis of the density", "program": "our DFT code", "known_error": "In our tests on over 100 crystals, our DFT code's and VASP's mean charges of an element differed by 0.01 e in the median, and by about 0.3 e at most, in perchlorates, where our DFT code's match a calculation with all the electrons."}, "notes": ["A Bader charge is not an oxidation state: in a salt it's usually smaller, and in an alloy it also counts how the atoms share the space.", "Our own script averages the atoms' charges, and gives any maximum of the density on a bond between two like atoms of a non-metal or metalloid to those atoms.", "The values leave out spin–orbit coupling.", "The remaining notes are on the crystal's structure and ground state.", "Without spin–orbit coupling, the gap in r²SCAN+rVV10 of a halide of Tl or Pb is typically about 10% too narrow.", "With spin–orbit coupling a gap in r²SCAN+rVV10 is usually too narrow, so it needn't be nearer the real one than the gap without."], "values": {"mean_charges_e": {"Tl": 0.48, "Sr": 1.49, "Te": -1.19, "I": -0.78}, "mean_basin_volumes_Å3": {"Tl": 36.8, "Sr": 20.6, "Te": 49.1, "I": 53.8}}, "structure": {"cell": {"a": 4.687, "c": 25.457}, "sites": [["Tl", "3a", 0, 0, 0], ["Sr", "3a", 0, 0, 0.1876], ["Te", "3a", 0, 0, 0.5926], ["I", "3a", 0, 0, 0.7769]], "relaxed_in": "r²SCAN+rVV10", "starting_structure": "a calculated one from the Alexandria database"}, "ground_state": {"method": "r²SCAN+rVV10", "program": "our DFT code", "energy_above_hull_meV_per_atom": 33, "magnetic_order": "none"}, "run_times": {"this_property": ["Our DFT code, r²SCAN+rVV10 single point with Bader charges (4 atoms, 256 k-points): 17 s on 4 vCPUs (Intel Xeon)."]}}